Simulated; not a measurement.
{"formula": "Cr2PaSe6", "space_group": "C2/m", "property": "magnetic ground state among collinear orders", "method": {"name": "r²SCAN+rVV10", "program": "dft", "known_error": "On metals of V to Ni other than oxides and halides in our tests, it told rightly whether a magnet has a net moment or is an antiferromagnet in 82 of 96, made strong magnets' net moments 14% too large on average, and gave moments to 13 of 22 that have no magnetic order. Its competing phases and elements may have used any of our builds. Put on one zero, their energies agreed within 0.13 meV per atom in nine of ten, but about one magnetic run in fifty ended in another state."}, "notes": ["The moments are spins alone, and a site's is that within a sphere whose radius is about 0.4 of its atom's shortest bond.", "A label such as Se1 counts that element's sites, in the structure's order.", "The values with spin–orbit coupling rest on a further run, with no atom moved and the spins started along c. All the others leave it out.", "The polarisation is averaged over about 0.1 eV.", "Moments that are too large can reverse the polarisation's sign, as they do in iron.", "Few compounds of Pa have been made, so a missing competing phase is likelier than usual.", "In our tests, without rVV10, r²SCAN made most magnetic metals' net moments too large, a few by over half. A weak moment can be several times too large, and even a large one may not be real.", "Without a U, r²SCAN+rVV10 can turn an insulating sulfide or selenide with moments into a metal, as r²SCAN did GaV₄S₈ in our tests, though most such metals had no gap in HSE06 either."], "caution": "Some of these results are doubtful; see the notes after them.", "values": {"magnetic_order": "ferromagnetic", "kind_of_order_is_decided_in_this_method": false, "net_moment_μB_per_formula_unit": 5.56, "magnetisation_T": 0.3, "site_moments_μB": {"Cr": 2.83, "Pa": 0.11, "Se1": -0.2, "Se2": -0.09, "Se3": -0.03}, "spin_polarisation_at_fermi_level_percent": 29, "with_spin_orbit": {"sizes_of_spin_moments_μB": {"Cr": 2.83, "Se": {"from": 0.03, "to": 0.2}}, "net_spin_moment_μB_per_formula_unit": 5.55}, "without_it_on_the_same_k_points": {"sizes_of_spin_moments_μB": {"Cr": 2.83, "Se": {"from": 0.03, "to": 0.2}}, "net_spin_moment_μB_per_formula_unit": 5.54}, "list_of_orders": [{"order": "parallel spins", "energy_meV_per_magnetic_atom": 0}, {"order": "spins opposed in none of the Cr–Cr pairs at 3.65 Å, none at 5.93 Å and all at 6.41 Å", "energy_meV_per_magnetic_atom": 1.6}, {"order": "spins opposed in none of the Cr–Cr pairs at 3.65 Å, all at 5.93 Å and none at 6.41 Å", "energy_meV_per_magnetic_atom": 3.0}, {"order": "spins opposed in none of the Cr–Cr pairs at 3.65 Å, all at 5.93 Å and all at 6.41 Å", "energy_meV_per_magnetic_atom": 6.7}, {"order": "spins opposed in all of the Cr–Cr pairs at 3.65 Å, all at 5.93 Å and none at 6.41 Å", "energy_meV_per_magnetic_atom": 66}]}, "structure": {"cell": {"a": 13.768, "b": 3.9, "c": 8.34, "beta": 103.51}, "sites": [["Cr", "4i", 0.3303, 0, 0.6635], ["Pa", "2a", 0, 0, 0], ["Se", "4i", 0.1531, 0, 0.52], ["Se", "4i", 0.2002, 0, 0.1501], ["Se", "4i", 0.4771, 0, 0.2249]], "relaxed_in": "r²SCAN+rVV10", "starting_structure": "a calculated one from the Alexandria database"}, "ground_state": {"method": "r²SCAN+rVV10", "program": "dft", "energy_above_hull_meV_per_atom": 87}, "notes_on_the_results": {"notes": ["By their coarse meshes of k-points, the list's energies can be several meV off.", "The magnetic order is undecided, since the lowest states are too close to rank with confidence. One of them has opposed spins and no net moment, and the values are for another.", "This is the lowest state found from 19 collinear starts. The list's distances and energies, per Cr, are from rougher runs with fewer k-points, on the structure relaxed from parallel spins. With the two compared states relaxed and with the full k-points, the best other state lies 1.6 meV per Cr higher. The list leaves out further states, from +35 up."]}}